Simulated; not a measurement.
{"formula": "Y4NiIn3", "space_group": "P4/mmm", "property": "electric field gradients and quadrupole couplings", "method": {"name": "r²SCAN", "program": "our DFT code", "known_error": "In our tests on 74 crystals, none a known magnet or with a U, 83 quadrupole couplings lay typically 10% from the measured ones, but small ones can be far off, and in four salts with nearly degenerate d orbitals Fe's Mössbauer splittings were mostly 1.6 to 3 times too large."}, "notes": ["The gradients are for atoms at rest. Vzz is the tensor's principal value of largest size. A coupling is the size of eQVzz/h, for the isotope's tabulated quadrupole moment Q (Stone, IAEA, INDC(NDS)-0833, 2021). A site's number counts its element's sites in the structure's order.", "Spin–orbit coupling is left out, which can move the gradients at and beside In. In our tests it moved some heavy elements' by next to nothing, and Bi's in Bi₂Se₃ by over half.", "The gradient at Ni is less sure than the known error says. In our repeats of gradients over 0.3 × 10²¹ V/m² that passed our other checks, our DFT code's and VASP's sizes differed by over a quarter at 17 of 48 sites of Ni and 12 of 44 of Ir, against 4% of all others.", "The gradients are those of the magnetic state, whose order, uneven filling of the orbitals or slight distortion can give a site a gradient or an asymmetry that the structure's symmetry forbids. Where it makes a site's atoms differ, the largest is given. An NQR line leaves out the hyperfine field of that order, which would split it."], "caution": "Some of these results are doubtful; see the notes after them.", "values": {"sites": {"Y1": {"Vzz_1e21_V_per_m2": 1.33, "asymmetry": 0.0}, "Y2": {"Vzz_1e21_V_per_m2": 0.41, "asymmetry": 0.0}, "Ni": {"Vzz_1e21_V_per_m2": 0.32, "asymmetry": 0.0, "isotope": "61Ni", "quadrupole_coupling_size_MHz": 1.27, "highest_NQR_line_MHz": 0.635}, "In1": {"Vzz_1e21_V_per_m2": -11.6, "asymmetry": 0.0, "Vzz_axis": "along c", "isotope": "115In", "quadrupole_coupling_size_MHz": 217, "highest_NQR_line_MHz": 36.2}, "In2": {"Vzz_1e21_V_per_m2": -11.0, "asymmetry": 0.0, "Vzz_axis": "along c", "isotope": "115In", "quadrupole_coupling_size_MHz": 205, "highest_NQR_line_MHz": 34.2}}}, "structure": {"cell": {"a": 3.464, "c": 16.413}, "sites": [["Y", "2g", 0, 0, 0.0988], ["Y", "2g", 0, 0, 0.3663], ["Ni", "1c", 0.5, 0.5, 0], ["In", "1d", 0.5, 0.5, 0.5], ["In", "2h", 0.5, 0.5, 0.2342]], "relaxed_in": "r²SCAN", "starting_structure": "a calculated one from the Alexandria database"}, "ground_state": {"method": "r²SCAN", "program": "our DFT code", "energy_above_hull_meV_per_atom": 62, "magnetic_order": "antiferromagnetic", "kind_of_order_is_decided_in_this_method": false}, "notes_on_the_results": {"notes": ["By Löwdin's projections, In1's p orbital along the axis of Vzz holds 0.92 electrons, and the two across it 0.73 each on average; In2's p orbital along the axis of Vzz holds 0.94 electrons, and the two across it 0.74 each on average. These counts move charge from anions to cations, so they compare only between sites with like neighbours, and to about 0.03 electron. In our tests such counts followed large changes of a gradient, but not always those of about 10%.", "At Y1, Y2 and Ni, a coarser mesh of k-points may change the gradient by up to a quarter, or by 0.04 × 10²¹ V/m² where it is small.", "The remaining notes are on the crystal's structure and ground state.", "The magnetic order is undecided, since the lowest states are too close to rank with confidence. DFT often gives a metal weak moments that the real one lacks, so this one's may not be real."]}, "run_times": {"this_property": ["Our DFT code, r²SCAN single point with electric field gradients, 2 runs (16 atoms, spin-polarised): 35 s (242 k-points) and 60 s (484 k-points) on 16 vCPUs (AMD EPYC).", "Our DFT code, r²SCAN single point (16 atoms, 242 k-points, spin-polarised): 46 s on 16 vCPUs (AMD EPYC).", "Together these used 38 vCPU-minutes."]}}